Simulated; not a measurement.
{"formula": "Ta2Co5ZnB2", "space_group": "P4/mbm", "property": "orbital make-up of the electronic states", "method": {"name": "r²SCAN, with Löwdin's projections of the states", "program": "our DFT code", "known_error": "In our tests on 61 crystals, our DFT code and VASP agreed within 0.05 eV on a centre and 1 point on a share nine times in ten, but another choice of orbitals often changes a share by 10 to 60% of itself, and typically moves a centre by 0.1 eV, or by 0.3 for an early metal's d and 0.7 for a metal's p."}, "notes": ["Our DFT code projects the states on free atoms' orbitals, made orthogonal by Löwdin's method, and our own script averages over energy, so counts and shares are approximate.", "A shell's centre is the mean energy of the middle 80% of its filled states, over all its element's atoms, and its marks are the means around their 10% and 90% points. Its count includes its share of the bonds, so a formally empty shell has one too.", "In our tests against measurement (in arXiv:1505.05245 and arXiv:2007.11150), r²SCAN put the d states of Zn and Cd 1.6 to 3.2 eV too high.", "Energies are from the Fermi level, and states are counted down to −12 eV, or −17 for Ta 5d, Zn 3d and B 2p. A shell may have gaps between its marks, so its centre is a mean and needn't be a level. Weight in a distant band can pull a mark far out, and the centre too.", "Densities of states are of both spins, and are converged to about 5%, except beside narrow peaks and in dips. Those at the Fermi level are averaged over about 0.1 eV, so beside a steep edge they take in its tail.", "The rest of the states lies in shells that aren't named, such as most elements' outer s, or in no orbital, as between the atoms. Most metals' empty p shells aren't projected on, so their neighbours' counts and shares take in part of that weight.", "These states are calculated without spin–orbit coupling, which would split Ta 5d.", "The remaining notes are on the crystal's structure and ground state.", "r²SCAN puts the magnetic metals Cr, Fe and Co too low in energy beside many of their compounds, so one that has been made can seem unstable, most of all where that element is among its competing phases.", "r²SCAN can give a metal moments that are too large, or that the real one lacks, and can choose the wrong order."], "values": {"filled_shells": {"Ta 5d": {"electrons_per_atom": 4.0, "centre_eV": -3.26, "lower_mark_eV": -6.5, "upper_mark_eV": -0.9}, "Co 3d": {"electrons_per_atom": 7.9, "centre_eV": -2.41, "lower_mark_eV": -4.7, "upper_mark_eV": -0.8}, "Zn 3d": {"electrons_per_atom": 9.9, "centre_eV": -7.27, "lower_mark_eV": -7.5, "upper_mark_eV": -6.6}, "B 2p": {"electrons_per_atom": 2.8, "centre_eV": -4.63, "lower_mark_eV": -7.2, "upper_mark_eV": -1.7}}, "states_at_the_fermi_level_per_eV_per_atom": 0.5, "mean_states_per_eV_per_atom_in_ranges_from_the_fermi_level": {"−1.5 to 0 eV": 0.86, "−0.3 to 0 eV": 0.5, "0 to 0.3 eV": 0.5, "0 to 1.5 eV": 0.64}, "shares_at_the_fermi_level_percent": {"Co 3d": 54, "Ta 5d": 29, "B 2p": 5, "the rest": 11}, "states_at_the_fermi_level_per_eV_per_atom_of_its_element": {"Ta 5d": 0.72, "Co 3d": 0.54, "Zn 3d": 0.023, "B 2p": 0.13}}, "structure": {"cell": {"a": 8.617, "c": 2.926}, "sites": [["Ta", "4g", 0.1765, 0.6765, 0], ["Co", "2c", 0, 0.5, 0.5], ["Co", "8j", 0.0687, 0.2207, 0.5], ["Zn", "2a", 0, 0, 0], ["B", "4g", 0.379, 0.879, 0]], "relaxed_in": "r²SCAN", "starting_structure": "a calculated one from the Alexandria database"}, "ground_state": {"method": "r²SCAN", "program": "our DFT code", "energy_above_hull_meV_per_atom": 43, "magnetic_order": "antiferromagnetic"}, "notes_on_the_results": {"notes": ["Within 1.5 eV of the Fermi level the density of states, per eV and atom and averaged over about 0.1 eV, is highest (1.30) at the lower end of that range. Within 1.5 eV of the Fermi level it is lowest (0.46) at +0.40 eV."]}, "run_times": {"this_property": ["Our DFT code, r²SCAN single point with density of states (40 atoms, 96 k-points, 704-point k-mesh for the density of states, spin-polarised): 7.2 min on 16 vCPUs (Intel Xeon)."]}}